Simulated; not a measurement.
{"formula": "Sc5CuAl4", "space_group": "P4/mmm", "property": "optical response and colour of a metal", "method": {"name": "r²SCAN", "program": "dft", "known_error": "In our tests on 21 metals, its reflectance near 633 nm missed the measured one by 4 percentage points in the median, but by 19 to 28 in copper, TiN and AuAl₂, and in an earlier test by 38 in VN."}, "notes": ["The spectrum is that of independent particles, without local fields or spin–orbit coupling. The free electrons' damping isn't calculated, but taken as 0.1 eV. The transitions between bands are smeared by 0.1 eV, and their lifetimes, which would smooth peaks and dips, are left out.", "A reflectance is a flat surface's at normal incidence, and the colour is that of its mirror reflection in daylight. They and ε are means over polarisations. The film is free-standing and has that mean ε, and the sunlight is AM1.5G. The sphere is far smaller than the wavelength, and a value for a range is a mean over photon energy.", "These are the figures of the magnetic order that is given, and can change much with that order. The plasma energy and colour can be far off if the moments are false.", "The lowest plasmon is taken as the first energy at which ε₁ rises through zero with an ε₂ under 2, or under 5 if that zero is sharp. The strongest peak of energy loss can lie far higher. Over 8 eV ε₁ often grazes zero, so the plasmon can be many eV wide, and another zero could have counted. Its energy hasn't been tested against measurement."], "caution": "The crystal's structure or ground state is in some doubt; see the notes after the results.", "structure": {"cell": {"a": 3.171, "c": 18.794}, "sites": [["Sc", "1a", 0, 0, 0], ["Sc", "2g", 0, 0, 0.2063], ["Sc", "2g", 0, 0, 0.4124], ["Cu", "1d", 0.5, 0.5, 0.5], ["Al", "2h", 0.5, 0.5, 0.1035], ["Al", "2h", 0.5, 0.5, 0.3103]], "relaxed_in": "r²SCAN", "starting_structure": "a calculated one from the Alexandria database"}, "values": {"unscreened_plasma_energy_of_free_electrons_eV": 3.3, "least_unscreened_plasma_energy_over_polarisations_eV": 2.86, "polarisation_of_plasmon_and_onset": "across c", "lowest_plasmon_eV": 14.19, "interband_onset_eV": null, "reflectance_percent": {"450 nm": 50, "550 nm": 54, "633 nm": 55, "650 nm": 56}, "permittivity_at_633_nm": {"ε1": -0.7, "ε2": 21}, "interband_ε2": {"0.5 eV": 44, "0.75 eV": 36, "1 eV": 34, "1.25 eV": 25, "1.5 eV": 23, "2 eV": 20, "3 eV": 12, "5 eV": 8.3}, "plasmonic_quality_−ε1/ε2_at_633_nm": 0.03, "colour_CIELAB": {"L*": 79, "a*": -2, "b*": 3, "C*": 4}, "sunlight_absorbed_by_an_opaque_piece_percent": 44, "daylight_through_a_10_nm_film_percent": 23, "width_of_hyperbolic_range_eV": 0.0, "absorption_of_a_small_sphere_in_water_um2_per_um3": {"400 to 700 nm": 17, "700 to 1350 nm": 5.2}, "mean_interband_ε2_from_800_to_2500_nm": 32}, "ground_state": {"method": "r²SCAN", "program": "dft", "energy_above_hull_meV_per_atom": 24, "magnetic_order": "ferrimagnetic", "kind_of_order_is_decided_in_this_method": false}, "notes_on_the_results": {"notes": ["The free electrons' plasma energy is 3.30 eV (3.5 across c and 2.9 along c). The plasmon is given for light polarised across c, where the crystal conducts best. That polarisation's ε₁ first rises through zero at 0.64 eV, but with an ε₂ of 31 that is too damped to count as a plasmon. The lowest zero that is sharp, or has little loss, is the plasmon at 14.19 eV.", "Up to 8 eV, the mean ε₂ of the transitions between bands has a local peak of 11 at 5.9 eV. For light polarised across c, the ε₂ of the transitions between bands is already over 1 at 0.3 eV, the lowest energy that is looked at, so no onset is given. A clear window, in which it stays under 1 just above the plasmon, is looked for only where the plasmon lies under 5 eV.", "At 633 nm, by axis, ε is 0.35 + 22i across c and −2.8 + 19i along c.", "The absorption of a small sphere of it in water has no strong, clear peak between 0.5 and 5 eV, but rises to 52 μm² per μm³ by 5 eV. The sphere's plasmon needs ε₁ near −3.5 and a small ε₂.", "From 0.65 eV to 2.17 eV, ε₁ is negative for one polarisation and positive for another, and that is the widest of several such stretches. But to count as hyperbolic it has to be larger in size than ε₂ in both, and no such range is 0.05 eV wide. Within that stretch it comes nearest at 0.98 eV, where ε is 7.4 + 34i across c and −8.7 + 39i along c.", "The remaining notes are on the crystal's structure and ground state.", "The magnetic order is undecided, since the lowest states are too close to rank with confidence. DFT often gives a metal weak moments that the real one lacks, so this one's may not be real."]}, "run_times": {"this_property": ["r²SCAN single point with independent-particle optics (10 atoms, 484 k-points, 242-point k-mesh for the optics, 126 bands, k·p interpolation between the k-points, spin-polarised): 49 s on 16 vCPUs (AMD EPYC)."]}}